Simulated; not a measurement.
{"formula": "Zr3Ni20B6", "space_group": "Fm-3m", "property": "a calculation that gave no result", "of": {"calculation": "the vibrations' shifts with pressure"}, "method": {"name": "the vibrations' shifts with pressure, for the crystal as relaxed in r²SCAN", "program": "dft"}, "structure": {"cell": {"a": 10.599}, "sites": [["Zr", "4a", 0, 0, 0], ["Zr", "8c", 0.25, 0.25, 0.25], ["Ni", "32f", 0.3863, 0.3863, 0.3863], ["Ni", "48h", 0, 0.1725, 0.1725], ["B", "24e", 0.2669, 0, 0]], "relaxed_in": "r²SCAN", "starting_structure": "a calculated one from the Materials Project"}, "ground_state": {"method": "r²SCAN", "program": "dft", "energy_above_hull_meV_per_atom": 0, "magnetic_order": "none"}, "notes_on_the_results": {"notes": ["It was stopped before it finished."]}, "run_times": {"this_calculation": ["r²SCAN relaxation in a fixed cell, 3 runs (29 atoms, 7×7×7 k-mesh): from 14 s (3 steps) to 16 s (2 steps) on 16 vCPUs (AMD EPYC), summing to 44 s.", "r²SCAN DFPT Γ-point phonons with their ground state (29 atoms, 7×7×7 k-mesh): 1.9 h on 16 vCPUs (AMD EPYC).", "r²SCAN DFPT Γ-point phonons with their ground state, unfinished (29 atoms, 7×7×7 k-mesh): 5.0 h on 16 vCPUs (Intel Xeon).", "Together these used 110 vCPU-hours."]}}